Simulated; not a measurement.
{"formula": "La2Ni4GaAs3", "space_group": "P-4m2", "property": "Bader charges", "method": {"name": "r²SCAN, with Bader's analysis of the density", "program": "our DFT code", "known_error": "In our tests on over 100 crystals, our DFT code's and VASP's mean charges of an element differed by 0.01 e in the median, and by about 0.3 e at most, in perchlorates, where our DFT code's match a calculation with all the electrons."}, "notes": ["Sites are numbered by element in the order of the structure's list, and are given only where an element's atoms differ by 0.05 e or more.", "A Bader charge is not an oxidation state: in a salt it's usually smaller, and in an alloy it also counts how the atoms share the space.", "Our own script averages the atoms' charges, and gives any maximum of the density on a bond between two like atoms of a non-metal or metalloid to those atoms.", "Electrons between the atoms, as in an electride, count as an atom's unless the density has a maximum there."], "values": {"mean_charges_e": {"La": 1.54, "Ni": -0.23, "Ga": 0.06, "As": -0.74}, "charges_of_unlike_sites_e": {"Ni1": -0.09, "Ni2": -0.08, "Ni3": -0.38, "As1": -0.62, "As2": -0.79}, "mean_basin_volumes_Å3": {"La": 20.3, "Ni": 13.7, "Ga": 15.3, "As": 19.5}}, "structure": {"cell": {"a": 4.173, "c": 9.714}, "sites": [["La", "2g", 0, 0.5, 0.245], ["Ni", "1a", 0, 0, 0], ["Ni", "1b", 0.5, 0.5, 0], ["Ni", "2g", 0, 0.5, 0.6242], ["Ga", "1c", 0.5, 0.5, 0.5], ["As", "1d", 0, 0, 0.5], ["As", "2g", 0, 0.5, 0.8719]], "relaxed_in": "r²SCAN", "starting_structure": "a calculated one from the Alexandria database"}, "ground_state": {"method": "r²SCAN", "program": "our DFT code", "energy_above_hull_meV_per_atom": 50, "magnetic_order": "none"}, "run_times": {"this_property": ["Our DFT code, r²SCAN single point with Bader charges (10 atoms, 576 k-points): 1.7 min on 4 vCPUs (AMD EPYC)."]}}